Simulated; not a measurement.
{"material": "ErSi on In₂AsP(110)", "family": "semiconductors under one contact", "design": {"semiconductor": "In2AsP", "face": "(110)", "contact": "ErSi"}, "name": "ErSi on In₂AsP(110)", "semiconductor": "In2AsP", "semiconductor_face": "(110)", "contact": "ErSi", "contact_structure": "CrB type", "contact_space_group": "Cmcm", "spin": "none, so any magnetic order is left out", "terminating_element": null, "segregated_element": null, "method": "Periodic cells of alternating semiconductor and contact, each with two interfaces and its own orientation of the contact, which takes the strain. The learned potential PET-MAD chose each cell's endings and arrangement. Our DFT code then relaxed all but the semiconductor's middle in r²SCAN (PAW, 480 eV). A barrier joins r²SCAN's Fermi level to the bulk's HSE06 band edges through the electrostatic potential in that middle, with spin–orbit coupling in the valence edge. It and the interface energy are means of the cell's two interfaces. The interface energy is against the bulk semiconductor and the strained contact, whose strain energy is the learned potential's, at the chemical potentials given, which are in the middle of any range that is left free, and against the pure element for any added atoms. That with no reservoir has each cell at the potentials that favour it least, of those that the two crystals allow with the difference between the two mixed elements held as given. A relaxation has settled once its forces are under 0.12 eV/Å and the next step promises under 0.03 eV, or once they are under 0.35 eV/Å and two steps have gained under 0.03 eV.", "check_against_measurements": {"summary": "The calculated electron barriers were compared with 84 published values, for cleanly laid metals and a few silicides on 16 semiconductors, and their difference between two semiconductors under one contact was 0.42 eV off (root mean square), or 0.38 eV without two partly finished cases. Diamond, SiC, GaN and ZnO were then set aside, as their barriers had been 0.6 to 1.2 eV off in separate checks of changing the contact, and on the other eleven it was 0.30 eV off, against 0.58 eV for predicting none, with barriers that were 0.16 eV too low on average, and nearly 0.4 eV on ZnS, ZnTe and CdTe. The difference between two contacts on one III–V crystal was worse than predicting none, and so was that between two nitrides or other such compounds on Si or Ge. On Ge, counting a later comparison, six of the seven contacts that were calculated under 0.35 eV measure 0.49 to 0.60. The ordered alloys, InAs, GaSb, AlSb, AlP, BP, BAs, BeTe, CdSe, the polar faces of CdS, compound contacts on any of these but Si and Ge, hole barriers, interface energies and the effect of changing the face are unchecked.", "properties": {"electron barrier": {"bar": "missed, with an error in a change of 0.42 eV, against a bar of 0.40 and 1.50 for predicting no change, once two partly finished cases are counted", "least_change_taken_as_resolved": "0.45 eV"}}, "failed": {"a barrier's change between two contacts on one III–V crystal": "an error in a change of 0.22 eV, against a bar of 0.40 and 0.17 for predicting no change", "a barrier's change between two nitrides or other such compounds on Si or Ge": "an error in a change of 0.36 eV, against a bar of 0.40 and 0.26 for predicting no change"}}, "known_limit": "Where our DFT code holds a lanthanide's 4f shell in the core, it uses pslibrary's PAW files with an added f projector. That projector was set by agreement with VASP, so a repeat in VASP isn't wholly independent.", "notes": ["arsenic's chemical potential is against its layers as r²SCAN relaxed them, which lie much further apart than in grey arsenic", "the 4f electrons of Er are held in the core, as for a trivalent atom", "every interface is clean and at 0 K; the search lets the outer 3 to 4 Å of each crystal mix, which for a reactive metal can take up most or all of the contact, as that may be only 11 Å thick", "the search is short and can miss the lowest arrangement, and the barriers have no image lowering or band bending", "the k-mesh is shifted to leave out the zone's centre, so states at a band's very edge aren't sampled; a negative barrier means that the Fermi level lies in the band, and its size is rough", "VASP supplied the band edges' small steps from the k-mesh to the true extrema, and the spin–orbit shift", "the learned potential was given Y in place of Er", "the two mixed elements' chemical potentials differ as the energies of formation of InAs and InP do, or as nearly as the contact allows", "In₂AsP is an ordered crystal, which stands for the alloy with equal parts"], "caution": "Some of these results are doubtful; see the notes after them.", "electron_barrier_eV": -0.46, "hole_barrier_eV": 1.21, "hse06_band_gap_eV": 0.75, "interface_energy_J_per_m2": -0.08, "interface_energy_with_no_reservoir_J_per_m2": 0.56, "values_are": "means over the cells", "cells_without_a_result": 0, "barrier_standard_error_eV": 0.14, "barrier_standard_error_is": "from the 0.14 eV by which such a contact's cells usually scatter", "chemical_potentials_against_the_elements_eV": {"In": -0.37, "As": -0.39, "P": -0.37, "Er": -0.9, "Si": -0.9}, "cells": [{"contact_face": "(010)", "contact_strains_percent": [5.5, 0.7], "area_angstrom2": 102.0, "formula": "As25Er31In49P29Si24", "electron_barrier_eV": -0.46, "hole_barrier_eV": 1.21, "interface_energy_J_per_m2": -0.08, "rough_electron_barriers_at_the_semiconductors_upper_and_lower_faces_from_the_field_in_its_middle_eV": [-0.58, -0.33], "k_mesh": [4, 2, 1], "largest_force_eV_per_angstrom": 0.062, "relaxation_settled": true, "thickest_mixed_layer_angstrom": 2.0, "contact_atoms": 55, "contact_atoms_over_3.6_angstrom_from_the_semiconductors": 28, "structure_from_the_learned_potential": {"lattice_angstrom": [[8.496, 0.0, 0.0], [0.0, 12.002, 0.0], [-2.101, 4.315, 39.729]], "species": ["Si", "Si", "Si", "Si", "Si", "Si", "Er", "Er", "Er", "Er", "Er", "Er", "P", "In", "In", "Er", "Er", "Er", "P", "As", "P", "P", "Er", "As", "As", "In", "In", "As", "As", "In", "In", "In", "P", "In", "P", "P", "P", "In", "In", "As", "As", "As", "As", "In", "In", "In", "In", "In", "P", "In", "P", "In", "P", "In", "P", "As", "As", "As", "As", "In", "In", "In", "In", "In", "P", "In", "P", "In", "P", "In", "P", "As", "As", "As", "As", "In", "In", "In", "In", "In", "P", "In", "P", "In", "P", "In", "P", "In", "In", "In", "In", "As", "As", "As", "As", "P", "In", "In", "P", "P", "In", "P", "In", "In", "In", "In", "In", "As", "As", "As", "As", "Er", "P", "P", "P", "P", "In", "Er", "Er", "In", "In", "P", "Er", "Er", "Er", "Er", "Er", "Er", "Si", "Si", "Si", "Si", "Si", "Si", "Si", "Si", "Si", "Si", "Si", "Si", "Er", "Er", "Er", "Er", "Er", "Er", "Er", "Er", "Er", "Er", "Er", "Er", "Si", "Si", "Si", "Si", "Si", "Si"], "cartesian_positions_angstrom": [[4.234, 8.976, -15.662], [4.241, 1.131, -15.572], [8.489, 9.0, -15.451], [8.485, 0.969, -15.414], [8.493, 5.067, -15.355], [4.243, 5.042, -15.338], [2.27, 11.032, -14.795], [2.08, 3.043, -14.767], [6.354, 7.089, -14.749], [6.182, 11.03, -14.776], [2.128, 7.076, -14.748], [6.419, 3.04, -14.751], [8.477, 11.538, -13.41], [4.218, 9.092, -12.716], [4.39, 0.929, -12.504], [8.494, 9.006, -12.334], [8.468, 5.149, -12.272], [4.27, 5.138, -12.239], [6.357, 2.972, -11.995], [2.2, 2.767, -11.968], [2.125, 7.209, -11.901], [6.366, 7.214, -11.898], [8.397, 1.168, -11.393], [4.255, 10.599, -9.868], [8.492, 10.552, -9.82], [2.229, 8.945, -9.599], [6.271, 8.941, -9.593], [0.026, 4.628, -9.496], [4.233, 4.781, -9.439], [6.301, 3.256, -9.294], [2.205, 3.192, -9.25], [4.26, 11.89, -7.538], [6.36, 1.428, -7.498], [8.494, 11.974, -7.471], [2.149, 1.402, -7.448], [6.395, 7.557, -7.444], [2.107, 7.563, -7.446], [8.502, 6.112, -7.366], [4.25, 6.188, -7.292], [0.0, 10.502, -5.309], [0.0, 4.501, -5.309], [4.248, 10.502, -5.309], [4.248, 4.501, -5.309], [6.372, 8.954, -5.309], [6.372, 2.953, -5.309], [2.124, 8.954, -5.309], [2.124, 2.953, -5.309], [0.0, 0.047, -3.186], [6.372, 7.501, -3.186], [0.0, 6.048, -3.186], [6.372, 1.5, -3.186], [4.248, 0.047, -3.186], [2.124, 7.501, -3.186], [4.248, 6.048, -3.186], [2.124, 1.5, -3.186], [0.0, 10.502, -1.062], [0.0, 4.501, -1.062], [4.248, 10.502, -1.062], [4.248, 4.501, -1.062], [6.372, 8.954, -1.062], [6.372, 2.953, -1.062], [2.124, 8.954, -1.062], [2.124, 2.953, -1.062], [0.0, 0.047, 1.062], [6.372, 7.501, 1.062], [0.0, 6.048, 1.062], [6.372, 1.5, 1.062], [4.248, 0.047, 1.062], [2.124, 7.501, 1.062], [4.248, 6.048, 1.062], [2.124, 1.5, 1.062], [0.0, 10.502, 3.186], [0.0, 4.501, 3.186], [4.248, 10.502, 3.186], [4.248, 4.501, 3.186], [6.372, 8.954, 3.186], [6.372, 2.953, 3.186], [2.124, 8.954, 3.186], [2.124, 2.953, 3.186], [0.0, 0.047, 5.309], [6.372, 7.501, 5.309], [0.0, 6.048, 5.309], [6.372, 1.5, 5.309], [4.248, 0.047, 5.309], [2.124, 7.501, 5.309], [4.248, 6.048, 5.309], [2.124, 1.5, 5.309], [6.372, 8.989, 7.382], [2.12, 2.936, 7.402], [2.12, 8.974, 7.407], [6.366, 2.939, 7.413], [0.0, 4.473, 7.438], [4.238, 4.476, 7.443], [4.244, 10.522, 7.459], [0.003, 10.53, 7.485], [6.368, 7.403, 9.443], [0.031, 6.025, 9.526], [4.2, 6.029, 9.533], [2.109, 7.507, 9.556], [2.13, 1.524, 9.561], [4.239, 0.045, 9.596], [6.364, 1.515, 9.573], [0.006, 0.081, 9.615], [6.257, 8.831, 11.466], [6.404, 3.124, 11.538], [2.125, 3.104, 11.544], [2.073, 8.88, 11.704], [4.161, 10.521, 11.735], [8.413, 10.528, 11.763], [0.014, 4.747, 11.839], [4.265, 4.722, 11.842], [6.14, 11.117, 13.573], [2.135, 1.74, 13.8], [6.456, 1.788, 13.841], [6.388, 8.175, 14.049], [2.146, 7.999, 14.137], [1.247, 11.229, 14.168], [4.261, 3.336, 14.309], [0.051, 3.386, 14.337], [4.314, 6.59, 14.445], [8.47, 6.62, 14.469], [4.329, 11.242, 15.644], [2.197, 9.415, 16.609], [2.221, 1.262, 16.619], [6.32, 1.287, 16.646], [6.31, 9.361, 16.715], [2.143, 5.481, 16.668], [6.387, 5.439, 16.709], [4.264, 3.373, 17.314], [0.02, 3.343, 17.323], [-0.017, 11.366, 17.419], [0.01, 7.425, 17.518], [4.257, 7.402, 17.557], [4.286, 11.359, 17.841], [0.011, 9.395, 18.998], [4.266, 9.342, 19.112], [0.015, 1.414, 18.926], [4.272, 1.465, 18.996], [0.018, 5.393, 18.959], [4.261, 5.385, 18.981], [6.436, 11.404, 19.747], [2.09, 11.388, 19.69], [6.405, 3.403, 19.661], [2.128, 3.412, 19.63], [6.404, 7.378, 19.695], [2.123, 7.373, 19.69], [0.016, 9.385, 22.017], [4.269, 9.392, 22.036], [0.01, 1.382, 21.972], [4.268, 1.377, 21.978], [-0.027, 5.388, 22.026], [4.306, 5.384, 22.031], [6.39, 11.39, 22.749], [2.137, 11.334, 22.664], [6.385, 3.348, 22.708], [2.136, 3.408, 22.588], [6.391, 7.471, 22.64], [2.142, 7.408, 22.686]]}, "structure_relaxed_in_r2scan": {"lattice_angstrom": [[8.496, 0.0, 0.0], [0.0, 12.002, 0.0], [-2.089, 4.304, 39.503]], "species": ["Si", "Si", "Si", "Si", "Si", "Si", "Er", "Er", "Er", "Er", "Er", "Er", "P", "In", "In", "Er", "Er", "Er", "P", "As", "P", "P", "Er", "As", "As", "In", "In", "As", "As", "In", "In", "In", "P", "In", "P", "P", "P", "In", "In", "As", "As", "As", "As", "In", "In", "In", "In", "In", "P", "In", "P", "In", "P", "In", "P", "As", "As", "As", "As", "In", "In", "In", "In", "In", "P", "In", "P", "In", "P", "In", "P", "As", "As", "As", "As", "In", "In", "In", "In", "In", "P", "In", "P", "In", "P", "In", "P", "In", "In", "In", "In", "As", "As", "As", "As", "P", "In", "In", "P", "P", "In", "P", "In", "In", "In", "In", "In", "As", "As", "As", "As", "Er", "P", "P", "P", "P", "In", "Er", "Er", "In", "In", "P", "Er", "Er", "Er", "Er", "Er", "Er", "Si", "Si", "Si", "Si", "Si", "Si", "Si", "Si", "Si", "Si", "Si", "Si", "Er", "Er", "Er", "Er", "Er", "Er", "Er", "Er", "Er", "Er", "Er", "Er", "Si", "Si", "Si", "Si", "Si", "Si"], "cartesian_positions_angstrom": [[4.218, 9.003, -15.546], [4.226, 1.148, -15.437], [8.476, 9.012, -15.358], [8.471, 1.034, -15.288], [8.486, 5.09, -15.241], [4.229, 5.052, -15.236], [2.233, 11.056, -14.722], [2.081, 3.069, -14.69], [6.336, 7.122, -14.71], [6.183, 11.059, -14.672], [2.122, 7.106, -14.707], [6.4, 3.087, -14.704], [8.475, 11.565, -13.356], [4.156, 9.142, -12.741], [4.498, 0.897, -12.395], [8.504, 8.992, -12.327], [8.418, 5.248, -12.252], [4.311, 5.196, -12.209], [6.387, 3.093, -12.006], [2.301, 2.676, -11.949], [2.122, 7.193, -11.883], [6.383, 7.219, -11.88], [8.39, 1.303, -11.428], [4.231, 10.575, -9.918], [8.484, 10.59, -9.871], [2.198, 8.912, -9.638], [6.282, 8.925, -9.651], [0.045, 4.598, -9.506], [4.237, 4.753, -9.438], [6.317, 3.237, -9.297], [2.214, 3.162, -9.257], [4.257, 11.87, -7.577], [6.351, 1.421, -7.459], [8.49, 11.968, -7.506], [2.15, 1.396, -7.418], [6.404, 7.57, -7.45], [2.096, 7.565, -7.436], [8.5, 6.097, -7.4], [4.252, 6.192, -7.326], [0.0, 10.502, -5.309], [0.0, 4.501, -5.309], [4.248, 10.502, -5.309], [4.248, 4.501, -5.309], [6.372, 8.954, -5.309], [6.372, 2.953, -5.309], [2.124, 8.954, -5.309], [2.124, 2.953, -5.309], [0.0, 0.047, -3.186], [6.372, 7.501, -3.186], [0.0, 6.048, -3.186], [6.372, 1.5, -3.186], [4.248, 0.047, -3.186], [2.124, 7.501, -3.186], [4.248, 6.048, -3.186], [2.124, 1.5, -3.186], [0.0, 10.502, -1.062], [0.0, 4.501, -1.062], [4.248, 10.502, -1.062], [4.248, 4.501, -1.062], [6.372, 8.954, -1.062], [6.372, 2.953, -1.062], [2.124, 8.954, -1.062], [2.124, 2.953, -1.062], [0.0, 0.047, 1.062], [6.372, 7.501, 1.062], [0.0, 6.048, 1.062], [6.372, 1.5, 1.062], [4.248, 0.047, 1.062], [2.124, 7.501, 1.062], [4.248, 6.048, 1.062], [2.124, 1.5, 1.062], [0.0, 10.502, 3.186], [0.0, 4.501, 3.186], [4.248, 10.502, 3.186], [4.248, 4.501, 3.186], [6.372, 8.954, 3.186], [6.372, 2.953, 3.186], [2.124, 8.954, 3.186], [2.124, 2.953, 3.186], [0.0, 0.047, 5.309], [6.372, 7.501, 5.309], [0.0, 6.048, 5.309], [6.372, 1.5, 5.309], [4.248, 0.047, 5.309], [2.124, 7.501, 5.309], [4.248, 6.048, 5.309], [2.124, 1.5, 5.309], [6.371, 8.979, 7.411], [2.116, 2.93, 7.434], [2.118, 8.962, 7.442], [6.363, 2.941, 7.438], [-0.001, 4.481, 7.433], [4.232, 4.485, 7.438], [4.242, 10.515, 7.45], [0.001, 10.525, 7.473], [6.364, 7.397, 9.462], [0.032, 6.009, 9.56], [4.196, 6.015, 9.569], [2.107, 7.51, 9.592], [2.124, 1.498, 9.568], [4.238, 0.027, 9.611], [6.364, 1.495, 9.567], [0.002, 0.05, 9.638], [6.289, 8.839, 11.497], [6.401, 3.092, 11.56], [2.121, 3.075, 11.581], [2.061, 8.869, 11.786], [4.163, 10.515, 11.738], [8.416, 10.542, 11.797], [0.015, 4.698, 11.83], [4.256, 4.674, 11.832], [6.106, 11.16, 13.56], [2.115, 1.887, 13.912], [6.442, 1.822, 13.882], [6.403, 8.288, 14.074], [2.157, 7.962, 14.194], [1.312, 11.3, 14.202], [4.298, 3.421, 14.338], [-0.005, 3.468, 14.374], [4.394, 6.632, 14.573], [8.407, 6.673, 14.602], [4.339, 11.27, 15.599], [2.237, 9.437, 16.598], [2.255, 1.326, 16.649], [6.293, 1.3, 16.657], [6.285, 9.391, 16.7], [2.152, 5.467, 16.719], [6.385, 5.417, 16.778], [4.256, 3.368, 17.338], [0.038, 3.362, 17.33], [-0.014, 11.382, 17.318], [0.012, 7.426, 17.476], [4.263, 7.422, 17.499], [4.289, 11.379, 17.797], [0.018, 9.392, 18.938], [4.269, 9.347, 19.068], [0.017, 1.406, 18.917], [4.276, 1.451, 19.008], [0.031, 5.393, 18.99], [4.259, 5.392, 19.031], [6.46, 11.4, 19.65], [2.078, 11.389, 19.599], [6.411, 3.4, 19.612], [2.128, 3.408, 19.586], [6.404, 7.379, 19.64], [2.127, 7.392, 19.64], [0.016, 9.389, 21.934], [4.272, 9.399, 21.96], [0.004, 1.363, 21.873], [4.273, 1.36, 21.896], [-0.016, 5.387, 21.941], [4.288, 5.377, 21.947], [6.39, 11.402, 22.58], [2.139, 11.359, 22.496], [6.386, 3.362, 22.555], [2.142, 3.4, 22.499], [6.396, 7.454, 22.525], [2.139, 7.399, 22.538]]}}], "notes_on_the_results": {"notes": ["in cell 1 the two interfaces together are rich in the semiconductor's anions, as the search could choose among a face's endings and add atoms; a real contact with fewer to draw on could have another barrier", "at electron barriers under 0.10 eV the Fermi level is inside r²SCAN's own conduction band, whose electrons may hold the barrier up", "in its cell the two crystals have mixed, so the interface isn't abrupt: the barrier there is that of the mixed layer found, and not of the contact's own crystal and face, and the interface energy includes the heat of that reaction, as far as this thin cell and short search let it go", "the search could add or remove atoms at the chemical potentials given, as if from a reservoir, and the interface energy includes what that gained; had the two crystals been their only source, with pure elements left over or the alloy's proportions shifted, the same cells would give 0.56 J/m², or less if those elements reacted in turn"]}, "run_times": ["structure search with the learned potential PET-MAD, 3 runs (158 to 174 atoms): 583 to 843 s each on 16 vCPUs (AMD EPYC, Intel Xeon).", "r²SCAN relaxation in our DFT code (158 atoms): 513 s on 16 vCPUs (AMD EPYC).", "r²SCAN single point in our DFT code (158 atoms): 1,015 s on 16 vCPUs (AMD EPYC)."]}